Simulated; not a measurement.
{"formula": "AgAlSe2", "space_group": "I-42d", "property": "an insulator's quasiparticle gap, as photoemission measures it", "method": {"name": "G₀W₀, starting from the crystal as relaxed in r²SCAN", "program": "dft", "settings": {"start": "r²SCAN"}, "as_run": ["G₀W₀ from r²SCAN, by the DFT code, on the structure that r²SCAN relaxed in the DFT code, with the screening's full dependence on frequency and without spin–orbit coupling or phonons."], "by_quantity": ["band gap, least direct gap: G₀W₀ from r²SCAN"], "in_general": "One step of many-body perturbation theory corrects a starting functional's band edges for screened exchange and correlation. Excitons, phonons and spin–orbit coupling, which usually lower absorption edges, are left out. Started from r²SCAN it averaged 0.1 eV above 24 simple solids' measured gaps, and started from HSE06 0.3, scattering by 0.2. Those tests extrapolated the basis, where this calculation takes the DFT code's correction for it, and their errors needn't hold where compact d or f levels form a band edge. The DFT code calculates the quasiparticle levels. Our own scripts extrapolate them in k-points, apply the DFT code's correction for the incomplete basis, interpolate the corrections onto the crystal's denser bands, and for heavy atoms may estimate spin–orbit coupling from its effect in r²SCAN."}, "notes": ["G₀W₀ from r²SCAN, by the DFT code, on the structure that r²SCAN relaxed in the DFT code, with the screening's full dependence on frequency and without spin–orbit coupling or phonons."], "caution": "Some of these results are doubtful; see the notes after them.", "structure": {"cell": {"a": 6, "c": 10.939}, "sites": [["Ag", "4a", 0, 0, 0], ["Al", "4b", 0, 0, 0.5], ["Se", "8d", 0.2876, 0.25, 0.125]], "relaxed_in": "r²SCAN", "starting_structure": "a measured one from the Crystallography Open Database"}, "values": {"band_gap_by_G₀W₀_from_r²SCAN_in_eV": 2.77, "least_direct_gap_by_G₀W₀_from_r²SCAN_in_eV": 2.77, "excess_of_the_least_direct_gap_over_the_band_gap_by_G₀W₀_from_r²SCAN_in_eV": 0}, "notes_on_the_results": {"notes": ["Band gap by G₀W₀: 2.77 eV, direct, at Γ.", "In r²SCAN, G₀W₀'s two edge states lie 1.79 eV apart. With bare exact exchange in place of r²SCAN's exchange and correlation they would lie 8.5 eV apart, so screening takes back 5.8 eV. The quasiparticles' weights Z are 0.77 at the top and 0.81 at the bottom.", "Convergence: 32 k-points, with the screening and the empty bands cut off at 100 eV, give an unconverged 2.45 eV between the final edge states. Extrapolating the mesh, from 16 and 32 points, changes that by +0.04 eV. The DFT code's own correction for the incomplete basis, taken from two further runs on that finer mesh, one without it and one with it and with the program's own choice of bands and screening cutoff, changes those states' separation by +0.28 eV. The numerical error is about ±0.25 eV, mostly from the basis. That error's share from the basis isn't measured for this crystal, but is taken as 40% of the correction, and at least 0.25 eV.", "The compact d levels of Ag converge very slowly with the basis in GW, so where they form a band edge, the gap rests on the DFT code's correction for that basis, and may be off by a few tenths of an eV. Spin–orbit coupling narrows r²SCAN's gap by 0.04 eV."], "on_the_method": {"caveats": ["The compact d levels of Ag converge very slowly with the basis in GW, so where they form a band edge, the gap rests on the DFT code's correction for that basis, and may be off by a few tenths of an eV.", "The numerical error is about ±0.25 eV, mostly from the basis. That error's share from the basis isn't measured for this crystal, but is taken as 40% of the correction, and at least 0.25 eV."], "uncertainty_of_the_calculation": {"band gap": "0.25 eV"}}}, "run_times": {"this_calculation": ["G₀W₀@r²SCAN quasiparticle energies with their ground state, 2 runs (8 atoms, 501 bands, 100 eV screening cutoff): 20 s (16 k-points) and 34 s (32 k-points) on 4 vCPUs (AMD EPYC).", "G₀W₀@r²SCAN quasiparticle energies without the basis correction, with their ground state (8 atoms, 32 k-points, 501 bands, 100 eV screening cutoff): 32 s on 4 vCPUs (AMD EPYC).", "G₀W₀@r²SCAN quasiparticle energies with the basis correction, with their ground state (8 atoms, 32 k-points, 315 bands, 101 eV screening cutoff): 28 s on 4 vCPUs (AMD EPYC).", "r²SCAN single point with band energies, 2 runs (8 atoms, 75 k-points): 5 s (bands at 1 k-point) and 6 s (bands at 6 k-points) on 4 vCPUs (AMD EPYC).", "r²SCAN+SOC single point with band energies (8 atoms, 75 k-points, with a search for the band edges over many further k-points): 17 s on 16 vCPUs (AMD EPYC).", "Together these used 13 vCPU-minutes."]}}